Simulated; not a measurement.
{"material": "amorphous Zn₄₆Si₃₀Ga₂₄ oxide", "nominal_atomic_percent": {"Ga": 9.92, "O": 58.68, "Si": 12.4, "Zn": 19.01}, "how_its_cells_were_made": "The learned potential PET-MAD-S 1.6 cooled 6 melts of about 100 atoms (starting temperature 3300 to 4100 K) at 72 to 90 K/ps, with its pressure corrected to DFT's, to 45% of their starting temperature, and then to 300 K in a few ps. VASP, in r²SCAN+rVV10 without spin, then relaxed each glass's atoms and volume at 0 K. Springs kept the hot anions from pairing. So fast a quench leaves more disorder than a real glass has, and the composition may really crystallise or unmix.", "cell": "Number 6 of 6. One cell's values scatter about the glass's.", "atoms_in_the_cell": {"Ga": 10, "O": 58, "Si": 12, "Zn": 19}, "structure": {"method": "A learned potential's quench, last relaxed in r²SCAN+rVV10 by our DFT code.", "cubic_cell_side_angstrom": 10.782, "positions_angstrom": {"Ga": [[7.14, 6.97, 3.29], [3.8, 0.64, 1.51], [1.43, 3.69, 2.08], [10.64, 6.45, 5.8], [9.66, 5.27, 2.08], [4.28, 6.8, 1.63], [10.44, 0.84, 7.83], [6.55, 10.4, 0.02], [9.6, 8.39, 3.0], [1.43, 1.96, 10.64]], "O": [[6.06, 7.07, 1.72], [7.08, 5.2, 3.79], [8.71, 0.34, 8.53], [1.47, 0.76, 7.61], [1.37, 7.21, 6.54], [1.35, 6.06, 9.04], [5.64, 4.53, 7.51], [0.71, 5.4, 1.93], [9.09, 7.45, 10.12], [3.91, 1.65, 7.78], [8.34, 4.47, 6.06], [2.72, 10.59, 2.85], [9.1, 4.33, 0.65], [4.52, 4.24, 5.06], [3.2, 8.0, 2.53], [0.27, 1.35, 4.62], [5.33, 10.35, 1.38], [2.44, 3.59, 0.57], [9.61, 4.33, 3.68], [0.09, 4.65, 6.13], [6.44, 1.57, 6.37], [8.48, 0.42, 5.18], [2.21, 3.61, 3.75], [10.34, 9.98, 3.71], [6.24, 9.16, 7.5], [7.1, 4.95, 9.8], [4.07, 7.24, 6.3], [9.62, 7.21, 7.22], [2.36, 8.75, 4.83], [5.61, 6.79, 8.66], [9.68, 7.28, 4.54], [4.5, 4.7, 9.96], [6.49, 8.67, 10.14], [0.88, 8.99, 9.24], [2.99, 6.84, 0.31], [6.28, 0.82, 3.78], [5.83, 0.58, 9.45], [8.1, 2.45, 9.96], [8.69, 6.81, 2.09], [9.79, 4.45, 8.45], [0.15, 8.49, 1.68], [10.37, 10.2, 6.47], [0.74, 2.0, 1.65], [4.0, 5.15, 2.52], [6.57, 3.47, 1.11], [10.55, 1.22, 9.89], [6.58, 7.23, 5.25], [4.03, 8.94, 8.98], [7.59, 2.77, 4.25], [2.82, 0.68, 10.72], [9.86, 2.35, 6.86], [7.76, 8.77, 3.31], [4.77, 9.36, 4.16], [8.31, 0.08, 0.39], [2.24, 3.27, 6.62], [4.34, 2.24, 2.11], [1.77, 2.91, 9.03], [2.56, 6.04, 4.55]], "Si": [[10.07, 0.11, 5.03], [7.74, 3.79, 0.03], [2.65, 7.31, 5.56], [9.59, 3.92, 6.98], [5.57, 8.4, 8.82], [5.69, 5.19, 8.99], [8.92, 1.06, 10.01], [7.21, 1.36, 4.97], [2.36, 2.09, 7.74], [3.4, 4.72, 3.99], [3.27, 9.23, 3.58], [8.19, 4.26, 4.43]], "Zn": [[7.54, 7.21, 0.36], [6.85, 0.35, 7.84], [0.21, 8.67, 7.51], [0.96, 3.01, 5.17], [0.83, 0.5, 2.85], [1.52, 7.17, 1.67], [4.96, 2.9, 6.67], [6.21, 2.35, 2.6], [10.43, 8.67, 10.63], [2.42, 7.86, 9.43], [5.47, 5.74, 5.95], [6.29, 9.86, 2.99], [1.32, 4.6, 7.85], [4.5, 3.7, 0.88], [8.19, 7.56, 6.09], [3.95, 0.19, 9.17], [9.96, 6.21, 9.09], [5.35, 8.69, 5.85], [2.53, 5.1, 10.21]]}}, "density": {"method": "The volume that VASP's r²SCAN+rVV10 gave after the learned potential's quench.", "known_error": "It was 4% from the measured density (root mean square) in 45 oxide glasses and dense films.", "g_per_cm3": 4.25}, "thermal_conductivity": {"method": "Calculated by the harmonic theory of Allen and Feldman, in r²SCAN+rVV10 without spin, by our plane-wave PAW DFT code. That relaxed the cell's atoms again at its volume, to 0.003 eV/Å, and found its force constants by perturbation theory, at 500 eV and Γ. They were interpolated to 4×4×4 wavevectors, with the long-ranged forces of the Born charges. A mode's diffusivity sums its couplings to the others by the heat flux, and we gave that sum's delta function a Gaussian's standard deviation of 1.2 meV, which is four spacings of the lower half of the modes. The modes have Bose–Einstein statistics, and the structure is frozen at every temperature. Anharmonicity, the long free paths of sound waves, any electrons' heat and a film's interfaces are left out.", "known_error": "It usually reads low, and it failed its check on films. For about 55 bulk oxide glasses at room temperature, it gave a median 0.8 of the measured value, and 0.65 to 1.1 for eight in ten. About a quarter of those were measured as diffusivities, which we multiplied by our own heat capacities. For 19 oxide and nitride films the median was 0.8 too, but that range was 0.5 to 1.6, and it predicted the changes between one laboratory's films no better than assuming none. In–Zn and In–Ga–Zn oxides read 0.45 to 0.75, and no oxide of Hf or Zr could be checked. Other temperatures are nearly unchecked, and the cold values can be much lower still, as Si₃N₄'s was at 100 K.", "at_300_k_w_per_m_k": 0.67, "along_x_y_and_z_at_300_k_w_per_m_k": [0.676, 0.638, 0.696], "by_temperature_w_per_m_k": {"100 K": 0.405, "150 K": 0.517, "200 K": 0.587, "250 K": 0.635, "300 K": 0.67, "400 K": 0.715, "500 K": 0.741, "600 K": 0.758}}, "dielectric_response": {"method": "Perturbation theory in r²SCAN+rVV10 by our DFT code, on a shifted 2×2×2 mesh, with the ions' part from the harmonic modes at Γ. One soft mode can dominate that part in a cell.", "known_error": "These weren't themselves checked against measurements. In 356 oxide cells both constants were a median 2% above those of a method in VASP, whose static constant erred by about 25% against measured oxides. That one was 1.6 to 1.8 times too high for five of nine films with much La or Zr, and only 0.4 to 0.6 of the four highest measured constants, those of Nb₂O₅, SrTa₂O₆, LaLuO₃ and a bismuth borate.", "electronic_dielectric_constant": 3.1, "static_dielectric_constant": 8.47, "mean_born_charges_e": {"Ga": 2.81, "O": -1.82, "Si": 3.2, "Zn": 2.06}}, "run_times": ["r²SCAN+rVV10 relaxation, perturbation theory with a field and Allen–Feldman sums in our DFT code (99 atoms): 407 s on 16 vCPUs (AMD EPYC)."]}